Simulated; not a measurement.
{"property": "binding energies and charge levels of a defect pair", "host": "β-Ga₂O₃", "formula": "Ga2O3", "space_group": "C2/m", "defect": "Cl on a site of O next to Li on a site of Ga", "symbol": "Cl_O–Li_Ga", "method": "The defects' values and the gaps are calculated by DFT, and not measured. The main ones are the hybrid HSE06's, with PBE0's and r²SCAN's beside them where those were obtained. The program is the DFT code (and for some runs version 0.2.0), a plane-wave PAW code, at 420 eV, with one mean-value k-point in each supercell. In every functional the cell is held at r²SCAN's lattice, and the host's sites and the distances between them are r²SCAN's. At each charge r²SCAN relaxed many starts in the small cell (sites, bonds made or broken, spins and random moves), and the best of those in the main cell. HSE06 then relaxed the best few at the charges that might be stable, with further starts where a carrier might settle on one atom. PBE0, whose gap is wider, relaxed HSE06's lowest states again. Charged cells have Kumagai and Oba's correction (Phys. Rev. B 89, 195205), by our own code, with the static permittivity. Band edges are the perfect crystal's in the same functional, a hybrid's from a coarse mesh plus r²SCAN's change to a fine one, and they aren't shifted to the measured gap. As a check of the size, r²SCAN's lowest structures were relaxed again in the large cell. There is no spin–orbit coupling, dispersion term or vibrational energy. Each run's spin is collinear and fixed. Open shells with no net spin were tried only on dangling bonds in a covalent crystal, or where some moments had turned over by themselves. Holes on separate anions were mostly tried only with parallel spins, so their net spin is undecided.", "known_error": "Against 60 measured levels of pairs, most of them in Si and none a deep one in an oxide, this method's HSE06 missed by 0.09 eV on average and by at most 0.42, so close levels or spins may be in the wrong order, and 14 of the 60 came out metastable or at or beyond a band's edge. Against 18 measured binding energies HSE06 missed by 0.21 eV on average and by at most 0.74, nearly always binding too strongly. Other functionals' values weren't checked against measurements. Levels in wide-gap oxides and nitrides are probably less sure, since they move with the share of exact exchange. The large cell moved about 95% of r²SCAN's levels and bindings by 0.09 eV or less, though it tends to move a layered host's further. Searching 61 defects again, with three times the random moves, found a lower state in HSE06 for 5 of them, by 0.2 to 0.5 eV, and at 7 of 183 stable charges.", "definitions": "The two parts are nearest neighbours of their kinds of site, and an interstitial lies beside its partner or on an atom beside it. A binding energy is the separate parts' energy less the pair's, so it's positive where they attract. At a fixed charge the parts share it in the cheapest way that their counted states allow, which may leave a hole (h⁺) or an electron (e⁻) to the crystal. At a given Fermi level each has its own stable charge, and electrons come and go at that level. A neutral defect is the lowest of its neutral state and its charged ones with their carriers given to the crystal, at the band's edge or self-trapped. Each charge has the lowest sites, shape and spin that were found for it, so a level may join states on unlike sites. Levels are thermodynamic. Stable charges, structures and unlabelled values are HSE06's. A level at or just beyond an edge is of a localised state, and may lie inside the real gap, above all where HSE06's is too narrow. Another functional's values are for the same charges, from its own valence band, and may lie outside its own gap. They're left out where no such state was obtained in it, or its lowest isn't counted. A state isn't counted if a carrier has over 30% of its weight spread on the far half of the atoms, so shallow, hydrogen-like levels are missing, and such a donor or acceptor shows as charged across the gap. Nor is one in which the host breaks down at an extreme charge, by joining its anions with more holes than the parts bring or by further atoms leaving their sites, though most that have a milder charge's shape do count, as do most pairs with v_O at +2. Such states weren't searched in full. A state's energy is its cell's less the perfect cell's, with its electrons exchanged at the valence band's top and no reservoir for its atoms. Its nearest atoms are in Å from its middle. An atom's moment is the spin in its share of the cell, which can be a neighbour's dangling bond's. A small v is a vacancy.", "notes_with_values_in_HSE06_unless_they_name_another_method": ["Some of these results are doubtful; see the notes after them."], "band_gap_eV": {"HSE06": 4.18, "PBE0": 4.9, "r2SCAN": 3.03}, "binding_energies": {"at_fixed_charge": [{"reaction": "Cl_O(+1) + Li_Ga(+1) → Cl_O–Li_Ga(+2)", "binding_eV": {"HSE06": 0.84, "PBE0": 0.83, "r2SCAN": 0.55, "r2SCAN_in_the_large_cell": 0.58}}, {"reaction": "Cl_O(+1) + Li_Ga(0) → Cl_O–Li_Ga(+1)", "binding_eV": {"HSE06": 1.24, "PBE0": 1.24, "r2SCAN": 1.28, "r2SCAN_in_the_large_cell": 1.29}}, {"reaction": "Cl_O(+1) + Li_Ga(-1) → Cl_O–Li_Ga(0)", "binding_eV": {"HSE06": 1.55, "PBE0": 1.55, "r2SCAN": 1.58, "r2SCAN_in_the_large_cell": 1.58}}, {"reaction": "Cl_O(+1) + Li_Ga(-2) → Cl_O–Li_Ga(-1)", "binding_eV": {"HSE06": 1.85, "PBE0": 1.85, "r2SCAN": 1.84, "r2SCAN_in_the_large_cell": 1.82}}], "by_fermi_level_in_HSE06": [{"fermi_level": "the host's own trapped hole's", "reaction": "Cl_O(+1) + Li_Ga(+1) → Cl_O–Li_Ga(+2)", "doubt": "Undecided, since in HSE06 it would move by +0.4 eV with the rearranged states that aren't counted.", "binding_eV": {"HSE06": 0.84}}, {"fermi_level": "mid-gap", "reaction": "Cl_O(+1) + Li_Ga(-2) → Cl_O–Li_Ga(-1)", "binding_eV": {"HSE06": 1.85}}, {"fermi_level": "the conduction band's bottom", "reaction": "Cl_O(+1) + Li_Ga(-2) → Cl_O–Li_Ga(-1)", "binding_eV": {"HSE06": 1.85}}], "between_neutral_defects_in_HSE06": {"binding_eV": {"HSE06": 4.4}, "with_their_carriers_in_the_crystal": ["Cl_O(+1)"]}, "further_apart_in_r2SCAN": {"charge": -1, "about": "Some pairings beyond nearest neighbours, on the nearest pair's kinds of site, each relaxed once at its spin, with no search. A negative energy means that it's bound more strongly.", "pairings": [{"sites_apart_Å": 3.3, "energy_above_the_nearest_pair_eV": {"r2SCAN": 1.26}}, {"sites_apart_Å": 3.3, "energy_above_the_nearest_pair_eV": {"r2SCAN": 1.33}}, {"sites_apart_Å": 3.55, "energy_above_the_nearest_pair_eV": {"r2SCAN": 1.25}}, {"sites_apart_Å": 4.29, "energy_above_the_nearest_pair_eV": {"r2SCAN": 1.23}}, {"sites_apart_Å": 4.49, "energy_above_the_nearest_pair_eV": {"r2SCAN": 1.34}}]}}, "stable_charges_in_HSE06": [2, 1, 0, -1], "charge_transition_levels": [{"transition": "(+2/+1)", "above_valence_band_eV": {"HSE06": 0.65, "PBE0": 1.03, "r2SCAN": -0.49, "r2SCAN_in_the_large_cell": -0.46}, "below_conduction_band_in_HSE06_eV": 3.54}, {"transition": "(+1/0)", "above_valence_band_eV": {"HSE06": 1.03, "PBE0": 1.42, "r2SCAN": 0.31, "r2SCAN_in_the_large_cell": 0.34}, "below_conduction_band_in_HSE06_eV": 3.15}, {"transition": "(0/-1)", "above_valence_band_eV": {"HSE06": 1.32, "PBE0": 1.7, "r2SCAN": 0.58, "r2SCAN_in_the_large_cell": 0.6}, "below_conduction_band_in_HSE06_eV": 2.87}], "parts_alone": {"Cl_O": {"stable_charges_in_HSE06": [1], "charge_transition_levels": []}, "Li_Ga": {"stable_charges_in_HSE06": [1, 0, -1, -2], "charge_transition_levels": [{"transition": "(+1/0)", "above_valence_band_eV": {"HSE06": 1.05, "PBE0": 1.44, "r2SCAN": 0.24, "r2SCAN_in_the_large_cell": 0.26}, "below_conduction_band_in_HSE06_eV": 3.13}, {"transition": "(0/-1)", "above_valence_band_eV": {"HSE06": 1.34, "PBE0": 1.73, "r2SCAN": 0.61, "r2SCAN_in_the_large_cell": 0.62}, "below_conduction_band_in_HSE06_eV": 2.84}, {"transition": "(-1/-2)", "above_valence_band_eV": {"HSE06": 1.61, "PBE0": 2.0, "r2SCAN": 0.84, "r2SCAN_in_the_large_cell": 0.84}, "below_conduction_band_in_HSE06_eV": 2.57}]}}, "states": [{"method": "HSE06", "charge": 2, "stable_for_fermi_levels_eV": [0.0, 0.65], "net_spin_μB": 1, "structure": "One Cl lies 0.34 Å from a 3-fold site of O, with 1 Li at 2.20 Å, 2 Ga at 2.34 to 2.37 Å and 6 O at 2.94 to 3.01 Å. One Li lies 0.64 Å from a 4-fold site of Ga, with 3 O at 1.78 to 1.89 Å and 1 Cl at 2.20 Å. Those two atoms are 2.20 Å apart. Of the host's other atoms, these have drawn together: O–O from 2.81 to 1.46 Å. Its largest moments, in μB, are 0.80 on O and 0.16 on O.", "energy_eV": {"HSE06": 3065.696}, "of_which_Kumagai_Oba_correction_eV": 0.501, "nearest_atoms": ["Cl 0.34 -0.03 1.04", "Li -0.34 0.03 -1.04", "O 1.24 -0.06 -1.85", "O -1.29 1.58 -0.87", "O -1.18 -1.62 -1.45", "Ga -0.19 -1.65 2.64", "Ga -0.19 1.62 2.66", "O -0.89 -1.59 -2.88", "O -0.74 1.47 -3.21"], "next_state_found": {"method": "HSE06", "higher_by_eV": {"HSE06": 0.14}, "net_spin_μB": 1, "structure": "One Cl lies 0.76 Å from a 3-fold site of O, with 1 O at 1.65 Å, 1 Li at 2.44 Å and 1 Ga at 2.48 Å. One Li lies between the sites, with 5 O at 1.78 to 2.21 Å, 1 Cl at 2.44 Å and 1 Ga at 2.45 Å. A 4-fold site of Ga is empty, 1.19 Å from the Cl and 1.28 Å from the Li. Those two atoms are 2.44 Å apart. Of the host's other atoms, these have drawn apart: Ga–O from 1.94 to 2.66 Å. Its largest moments, in μB, are 0.80 on O and 0.16 on O."}}, {"method": "HSE06", "charge": 1, "stable_for_fermi_levels_eV": [0.65, 1.03], "net_spin_μB": 2, "structure": "One Cl lies 0.34 Å from a 3-fold site of O, with 1 Li at 2.24 Å, 2 Ga at 2.35 Å and 8 O at 2.92 to 3.03 Å. One Li lies 0.66 Å from a 4-fold site of Ga, with 3 O at 1.77 to 1.84 Å and 1 Cl at 2.24 Å. Those two atoms are 2.24 Å apart. Its largest moments, in μB, are 0.78 on O, 0.78 on O, 0.18 on O and 0.18 on O.", "energy_eV": {"HSE06": 3066.343}, "of_which_Kumagai_Oba_correction_eV": 0.106, "nearest_atoms": ["Cl 0.37 0.00 1.06", "Li -0.37 0.00 -1.06", "O 1.22 0.00 -1.85", "O -1.27 -1.60 -0.90", "O -1.28 1.60 -0.90", "Ga -0.18 1.64 2.65", "Ga -0.18 -1.64 2.65", "O -0.72 1.51 -3.24", "O -0.72 -1.51 -3.25"], "next_state_found": {"method": "HSE06", "higher_by_eV": {"HSE06": 0.14}, "net_spin_μB": 0, "structure": "One Cl lies 0.34 Å from a 3-fold site of O, with 1 Li at 2.23 Å, 2 Ga at 2.32 to 2.36 Å and 6 O at 2.93 to 2.99 Å. One Li lies 0.64 Å from a 4-fold site of Ga, with 3 O at 1.77 to 1.93 Å and 1 Cl at 2.23 Å. Those two atoms are 2.23 Å apart. Of the host's other atoms, these have drawn together: O–O from 2.81 to 1.46 Å."}}, {"method": "HSE06", "charge": 0, "stable_for_fermi_levels_eV": [1.03, 1.32], "net_spin_μB": 1, "structure": "One Li lies 0.65 Å from a 4-fold site of Ga, with 3 O at 1.77 to 1.88 Å and 1 Cl at 2.27 Å. One Cl lies 0.33 Å from a 3-fold site of O, with 1 Li at 2.27 Å, 2 Ga at 2.33 to 2.35 Å and 6 O at 2.91 to 3.00 Å. Those two atoms are 2.27 Å apart. Its largest moments, in μB, are 0.80 on O.", "energy_eV": {"HSE06": 3067.373}, "of_which_Kumagai_Oba_correction_eV": 0, "nearest_atoms": ["Li -0.41 -0.06 -1.06", "Cl 0.41 0.06 1.06", "O -1.33 -1.55 -0.79", "O 1.20 0.04 -1.88", "O -1.26 1.62 -0.91", "Ga -0.17 1.67 2.63", "Ga -0.18 -1.61 2.60"], "next_state_found": {"method": "HSE06", "higher_by_eV": {"HSE06": 0.39}, "net_spin_μB": 1, "structure": "One Cl lies 0.32 Å from a 3-fold site of O, with 2 Ga at 2.20 to 2.38 Å, 1 Li at 2.37 Å and 1 O at 2.85 Å. One Li lies 0.42 Å from a 6-fold site of Ga, with 5 O at 1.91 to 2.40 Å and 1 Cl at 2.37 Å. Those two atoms are 2.37 Å apart. Its largest moments, in μB, are 0.89 on O."}}, {"method": "HSE06", "charge": -1, "stable_for_fermi_levels_eV": [1.32, 4.18], "net_spin_μB": 0, "structure": "One Li lies 0.62 Å from a 4-fold site of Ga, with 3 O at 1.81 to 1.86 Å and 1 Cl at 2.29 Å. One Cl lies 0.33 Å from a 3-fold site of O, with 1 Li at 2.29 Å, 2 Ga at 2.32 Å and 5 O at 2.90 to 2.94 Å. Those two atoms are 2.29 Å apart.", "energy_eV": {"HSE06": 3068.688}, "of_which_Kumagai_Oba_correction_eV": 0.182, "nearest_atoms": ["Li -0.45 0.00 -1.05", "Cl 0.45 0.00 1.05", "O -1.31 -1.57 -0.82", "O -1.31 1.57 -0.82", "O 1.20 0.01 -1.91", "Ga -0.16 1.65 2.57", "Ga -0.16 -1.65 2.58"], "next_state_found": {"method": "HSE06", "higher_by_eV": {"HSE06": 0.27}, "net_spin_μB": 0, "structure": "One Cl lies 0.33 Å from a 3-fold site of O, with 2 Ga at 2.21 to 2.37 Å and 1 Li at 2.35 Å. One Li lies 0.30 Å from a 6-fold site of Ga, with 5 O at 1.93 to 2.36 Å and 1 Cl at 2.35 Å. Those two atoms are 2.35 Å apart."}}], "search": {"charges_tried": [-3, -2, -1, 0, 1, 2, 3, 4, 5, 6, 7], "r2SCAN_relaxations_in_the_small_cell": 761, "r2SCAN_relaxations_in_the_main_cell": 61, "HSE06_relaxations": 28}, "host_crystal": {"lattice": "relaxed in r²SCAN", "primitive_cell_Å": ["0.0000 3.0389 0.0000", "-1.3883 0.0000 5.6397", "6.1273 -1.5195 0.0024"], "atoms_Å": ["Ga 0.7000 0.0000 1.6630", "Ga 4.0390 1.5195 3.9792", "Ga 3.9246 0.0000 1.0480", "Ga 0.8144 1.5195 4.5941", "O 1.1667 0.0000 3.4363", "O 3.5723 1.5195 2.2059", "O 2.0360 0.0000 0.3591", "O 2.7030 1.5195 5.2830", "O 5.0319 0.0000 4.2674", "O -0.2929 1.5195 1.3748"], "static_permittivity_in_r2SCAN_xx_yy_zz": [10.2, 10.4, 12.2], "supercells": {"small": {"atoms": 80, "nearest_image_Å": 9.5}, "main": {"atoms": 170, "nearest_image_Å": 12.6, "matrix": [[-2, -2, -1], [-4, 1, 0], [1, -1, -2]], "k_point": [0.23, -0.188, -0.083]}, "large": {"atoms": 340, "nearest_image_Å": 16.3}}}, "notes_on_the_results": {"notes_with_values_in_HSE06_unless_they_name_another_method": ["Cl_O–Li_Ga(+2) has more bonds between the host's anions than at -1, so its further holes may be held by the rearranged host as much as by the defect.", "Cl_O–Li_Ga(+5) has a state in which atoms of the host have joined or left their sites, which isn't counted, whether the host or a guest holds the further holes. It would lie under the less positive charges for a Fermi level below 0.64 eV.", "Cl_O–Li_Ga(+6) has a state in which atoms of the host have joined or left their sites, which isn't counted, whether the host or a guest holds the further holes. It would lie under the less positive charges for a Fermi level below 0.28 eV.", "Li_Ga(+1) has another spin within 0.1 eV, so its spin is undecided.", "Li_Ga(+2) has a state in which atoms of the host have joined or left their sites to take the further holes, which isn't counted. It would lie under the less positive charges for a Fermi level below 1.05 eV.", "In HSE06 the host traps a hole by itself, 0.24 eV from the band's edge, so a further one that a defect holds no more than 0.05 eV deeper isn't counted."]}, "run_times": ["search of many r²SCAN relaxations, four at a time, in the small cell, 15 runs (80 atoms): 673 to 2,845 s each on 16 vCPUs (AMD EPYC).", "r²SCAN relaxation, in the main cell, 67 runs: 52 to 522 s each on 8 vCPUs (AMD EPYC, Intel Xeon).", "HSE06 band edges, in the primitive cell (10 atoms): 16 s on 32 vCPUs (AMD EPYC).", "r²SCAN band edges, in the primitive cell, 2 runs (10 atoms): 4 to 44 s each on 32 vCPUs (AMD EPYC).", "HSE06 relaxation, in the main cell, 29 runs: 7 to 24 s each on one H100.", "r²SCAN relaxation, in the large cell: 58 s on 32 vCPUs (AMD EPYC).", "r²SCAN relaxation, in the large cell, 5 runs: 6 to 13 s each on one H100.", "PBE0 relaxation, in the main cell, 6 runs: 6 to 11 s each on one H100.", "PBE0 band edges, in the primitive cell (10 atoms): 13 s on 32 vCPUs (AMD EPYC)."]}